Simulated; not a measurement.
{"formula": "Cu3PS4", "space_group": "Pmn2_1", "property": "relaxed structure and ground state", "method": {"name": "optB88-vdW", "program": "VASP 6.6.1", "in_general": "The crystal is relaxed with density functional theory in VASP, a plane-wave PAW code, using optB88-vdW, a nonlocal van der Waals functional, with spin. DFT starts from a learned potential's guess (PET-MAD or PET-OMat) where that lies near the starting structure, and from the starting structure too where the guess goes far. A few collinear magnetic orders are tried wherever a moment survives, and the relaxation keeps the starting symmetry unless such an order lowers it. All this is at 0 K, for perfectly ordered crystals, without zero-point energy, spin–orbit coupling or a Hubbard U. VASP gives the energies, forces and stresses, and our own optimiser moves the atoms and the cell, with the stress corrected for the finite cutoff."}, "structure": {"cell": {"a": 7.289, "b": 6.357, "c": 6.105}, "sites": [["Cu", "2a", 0, 0.1516, 0], ["Cu", "4b", 0.2469, 0.3245, 0.4909], ["P", "2a", 0, 0.8259, 0.502], ["S", "2a", 0, 0.1363, 0.6233], ["S", "2a", 0, 0.8212, 0.1566], ["S", "4b", 0.238, 0.6673, 0.6177]], "relaxed_in": "optB88-vdW", "starting_structure": "a measured one from the Crystallography Open Database", "before_relaxation": {"space_group": "Pmn2_1", "cell": {"a": 7.282, "b": 6.339, "c": 6.075}, "sites": [["Cu", "2a", 0, 0.1475, 0], ["Cu", "4b", 0.2456, 0.3216, 0.489], ["P", "2a", 0, 0.8234, 0.5016], ["S", "2a", 0, 0.1281, 0.6193], ["S", "2a", 0, 0.8175, 0.1601], ["S", "4b", 0.233, 0.668, 0.6119]]}}, "values": {"volume_Å3_per_atom": 17.68, "density_g_per_cm3": 4.11, "formation_energy_eV_per_atom": -0.322, "band_gap_eV": 0.9, "least_direct_gap_eV": 0.92, "magnetic_order": "none"}, "measured": ["Measured at an unlisted temperature: a = 7.282 Å, b = 6.339 Å and c = 6.075 Å (Zeitschrift für Kristallographie 217, 51, 2002; COD 8104123). The relaxed volume is 0.9% larger. In the measured cell, the relaxed fractional coordinates put every atom within 0.06 Å of its measured place."], "notes_on_the_results": {"notes": ["Relaxed Cu₃PS₄: space group Pmn2_1, 16 atoms in the primitive cell, 17.68 Å³ per atom, 4.11 g/cm³", "Neighbours: Cu1 has 4 S (1 at 2.30, 1 at 2.31 and 2 at 2.34 Å) [CuS₄ tetrahedron]. Cu2 has 4 S (1 at 2.28, 1 at 2.30 and 2 at 2.31 Å) [CuS₄ tetrahedron, angles 105 to 114°]. P has 4 S (2 at 2.11 and 2 at 2.13 Å). S1 has 1 P at 2.11 Å and 3 Cu (1 at 2.30 and 2 at 2.31 Å). S2 has 1 P at 2.11 Å and 3 Cu (2 at 2.30 and 1 at 2.31 Å). S3 has 1 P at 2.13 Å and 3 Cu (1 at 2.28, 1 at 2.31 and 1 at 2.34 Å). The shortest Cu–Cu distance is 3.55 Å.", "Formation energy: −0.322 eV per atom, from fcc Cu (space group Fm-3m), black P (space group Cmce; measured enthalpies usually start from red P or else from white P, which lies higher) and orthorhombic S₈ (space group Fddd).", "Magnetism: no moments survive from a start with parallel spins.", "Band gap (optB88-vdW): 0.90 eV, indirect, from the zone-boundary point k = (0, 0.5, 0) to Γ. The least direct gap is 0.92 eV, at Γ. Here k is in the reciprocal axes of the conventional cell."]}, "run_times": {"this_calculation": ["VASP, optB88-vdW single point, 3 runs (16 atoms): from 39 s (3×3×3 k-mesh, spin-polarised, light settings) to 64 s (96 k-points) on 32 vCPUs, summing to 2.5 min.", "The learned potential PET-OMat, finite-difference Hessian to precondition DFT's relaxation (16 atoms): 9 s on 4 vCPUs (AMD EPYC).", "VASP, optB88-vdW relaxation (16 atoms, 36 k-points, 3 steps): 85 s on 32 vCPUs (Intel Xeon).", "VASP, optB88-vdW single point with band energies (16 atoms, 72 k-points, bands at 122 k-points): 3.2 min on 32 vCPUs (AMD EPYC).", "Together these used 3.8 vCPU-hours."]}}